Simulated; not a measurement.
{"material": "P6/mmm YCu₅(10-10) on C2/m Pt₃Si(110)", "family": "joints between two conductors", "design": {"substrate": "Pt3Si", "film": "YCu5", "fit": 1}, "method": "One abrupt interface between two stoichiometric slabs in vacuum, at 0 K, with the film strained to the substrate. Each crystal was relaxed beforehand in r²SCAN+rVV10 in VASP. The learned potential PET-MAD ranked its faces and endings, and with D3 chose the arrangement, and but for a ferromagnet set the film's thinning and inner displacements and each slab's far face, which DFT holds as they are. r²SCAN+rVV10 in our DFT code (PAW, 480 eV, dipole correction) relaxed up to 6 Å on each side of the interface, and the same atoms of each slab alone, for up to three pairs of endings. The values are those of the pair with the highest work of separation less what its two cuts cost in the potential.", "check_against_measurements": {"summary": "The works were compared with published values for 30 pairs. The 6 pairs of solid elements, whose values rest on estimated surface energies, were 0.27 J/m² off (root mean square), but the 24 of a metal on a carbide, nitride or boride, mostly measured as liquid drops and then raised by 28% (the median by which the solid metals' calculated surface energies exceed their liquids' measured surface tensions), were 1.3 J/m² too high on average, and their differences hardly beat predicting none (1.15 against 1.26 J/m²). The work functions of 41 faces, nearly all of elements, were 0.31 eV off, and 0.11 eV too low on average. Works between other compounds, and the distance, are unchecked. About a fifth of the library was added after this comparison: most of its magnets, ordered alloys and semimetals, every crystal of over 24 atoms, and those with Pr, Nd or a noble gas.", "properties": {"work of separation": {"bar": "missed, with an error in a change of 1.18 J/m², against a bar of 0.45 and 1.44 for predicting no change", "least_change_taken_as_resolved": "1.45 J/m²"}, "contact potential": {"bar": "missed, with an error in a change of 0.41 eV, against a bar of 0.30 and 0.82 for predicting no change", "least_change_taken_as_resolved": "0.45 eV"}}}, "known_limit": "Where a line on other endings gives only their values, their warnings weren't printed. Such an ending may have a field, charge in its bands, next to no gap or rearranged atoms, as about half of those in a test of junctions did.", "warnings": ["Nothing tests whether the two crystals would react, or whether this interface could be grown. Other faces, endings or oxygen contents can give very different values."], "caution": "Some of these results are doubtful; see the notes after them.", "substrate": {"formula": "Pt3Si", "space_group": "C2/m", "lattice_lengths_A": [7.682, 7.844, 5.382], "face": "(110)", "cells_in_the_ending": 1, "outer_planes_before_relaxing": "Pt, Pt₂Si at 0.4 Å, Pt₂Si at 2.4 Å, Pt at 2.9 Å", "bare_work_function_eV": 5.5}, "film": {"formula": "YCu5", "space_group": "P6/mmm", "lattice_lengths_A": [4.995, 4.995, 4.01], "face": "(10-10)", "cells_in_the_ending": 1, "outer_planes_before_relaxing": "YCu, Cu at 1.4 Å, Cu₂ at 2.2 Å, Cu at 2.9 Å", "bare_work_function_eV": 3.46}, "fit": "4 cells of YCu₅(10-10) on 3 of Pt₃Si(110), with [1-21-6] along [1-1-2], in 77.9 Å² and 144 atoms; the film is strained by +0.8% and −3.5% in the plane and +1.7% along its normal", "values": {"work_of_separation_J_per_m2": 3.82, "shortest_distance_across_A": 2.47, "contact_potential_eV": -2.05}, "standard_errors": {}, "definitions": {"work_of_separation_J_per_m2": "The energy to part the interface into two relaxed slabs, with the film still strained.", "shortest_distance_across_A": "The shortest distance between an atom of the substrate and one of the film.", "contact_potential_eV": "The film's work function less the substrate's, on the bare faces that join."}, "search": ["the learned potential PET-MAD, with D3's dispersion, relaxed 32 placings of 4 pairs of endings, and has a work of separation of 4.13 J/m² for this one", "Pt₃Si ends, before relaxing and in one cell of its face, in Pt, Pt₂Si at 0.4 Å, Pt₂Si at 2.4 Å, Pt at 2.9 Å", "YCu₅ ends, before relaxing and in one cell of its face, in YCu, Cu at 1.4 Å, Cu₂ at 2.2 Å, Cu at 2.9 Å"], "other_endings": ["in the same DFT with Pt₃Si ending in Pt₂Si, Pt at 0.5 Å, Pt at 2.1 Å, Pt₂Si at 2.6 Å, which ranks 0.19 J/m² behind: contact potential −2.04 eV and work of separation 3.69 J/m²", "in the same DFT with YCu₅ ending in Cu, Cu₂ at 0.7 Å, Cu at 1.4 Å, YCu at 2.9 Å, which ranks 0.80 J/m² behind: contact potential −1.13 eV and work of separation 3.03 J/m²"], "bonding": "shortest distance across 2.47 Å (Cu–Pt, the film's atom first); contacts within 1.17 times their covalent radii and 0.7 Å of both atoms' shortest: Cu–Pt 18.0 per nm² at 2.47–2.98 Å, Cu–Si 2.6 per nm² at 2.66–2.71 Å, Y–Pt 20.5 per nm² at 2.72–3.24 Å, Y–Si 3.9 per nm² at 2.98–3.28 Å", "structure": {"cell_A": [[-8.004, 4.823, 0.0], [-8.144, -4.823, 0.0], [0.0, 0.0, 38.4]], "symbols": "Pt Pt Pt Si Si Pt Pt Pt Pt Pt Pt Si Si Pt Pt Pt Pt Pt Pt Si Si Pt Pt Pt Pt Pt Pt Si Si Pt Pt Pt Pt Pt Pt Si Si Pt Pt Pt Pt Pt Pt Si Si Pt Pt Pt Pt Pt Pt Si Si Pt Pt Pt Pt Pt Pt Si Si Pt Pt Pt Pt Pt Pt Si Si Pt Pt Pt Cu Cu Cu Cu Y Cu Cu Cu Cu Cu Y Cu Cu Cu Cu Cu Y Cu Cu Cu Cu Cu Y Cu Cu Cu Cu Cu Y Cu Cu Cu Cu Cu Y Cu Cu Cu Cu Cu Y Cu Cu Cu Cu Cu Y Cu Cu Cu Cu Cu Y Cu Cu Cu Cu Cu Y Cu Cu Cu Cu Cu Y Cu Cu Cu Cu Cu Y Cu", "substrate_atoms": 72, "positions_from_the_learned_potential_A": [[-10.39, 1.3, 6.61], [-7.74, 1.97, 6.78], [-1.62, -0.73, 6.85], [-3.97, -0.77, 6.79], [-8.95, 2.64, 8.73], [-11.28, 2.69, 8.85], [-5.2, -0.06, 8.94], [-7.88, 0.55, 9.31], [-7.87, 2.87, 10.96], [-2.55, -1.37, 11.37], [-9.82, 0.78, 11.42], [-6.78, 0.77, 11.44], [-3.71, -0.62, 13.38], [-8.67, 4.2, 13.39], [-7.93, 1.53, 13.44], [-10.63, 2.11, 13.85], [-2.59, -0.44, 15.57], [-10.65, 0.12, 15.91], [-7.15, 2.37, 15.99], [-9.42, 2.23, 15.9], [-6.18, 1.15, 17.98], [-8.65, 0.82, 18.0], [-9.9, 3.2, 18.16], [-15.93, 0.02, 18.78], [-5.01, 1.3, 6.61], [-10.51, -2.85, 6.78], [-12.39, -0.73, 6.85], [-14.74, -0.77, 6.79], [-11.71, -2.19, 8.73], [-5.9, 2.69, 8.85], [-15.97, -0.06, 8.94], [-2.5, 0.55, 9.31], [-10.63, -1.95, 10.96], [-13.32, -1.37, 11.37], [-4.43, 0.78, 11.42], [-1.39, 0.77, 11.44], [-14.47, -0.62, 13.38], [-11.43, -0.62, 13.39], [-2.55, 1.53, 13.44], [-5.23, 2.18, 13.84], [-13.43, -0.19, 15.56], [-5.18, 0.45, 15.94], [-10.04, -2.55, 15.94], [-12.33, -2.22, 16.07], [-1.87, 0.81, 17.83], [-4.06, -0.03, 18.51], [-13.68, -1.47, 18.06], [-11.45, -0.1, 18.82], [-7.77, -3.52, 6.61], [-5.12, -2.85, 6.78], [-7.0, -0.73, 6.85], [-9.36, -0.77, 6.79], [-6.33, -2.19, 8.73], [-8.66, -2.13, 8.85], [-10.58, -0.06, 8.94], [-13.26, 0.55, 9.31], [-5.25, -1.95, 10.96], [-7.93, -1.37, 11.37], [-7.19, -4.04, 11.42], [-12.16, 0.77, 11.44], [-9.09, -0.62, 13.38], [-6.05, -0.62, 13.39], [-13.32, 1.53, 13.44], [-8.01, -2.72, 13.87], [-7.94, -0.42, 15.49], [-8.11, -4.64, 16.0], [-4.84, -2.18, 15.74], [-7.11, -2.56, 16.23], [-11.51, 1.74, 17.35], [-13.68, 1.34, 18.18], [-9.49, -1.81, 18.5], [-6.77, -1.11, 18.12], [-11.8, -2.48, 31.79], [-9.76, -1.31, 31.11], [-9.73, 1.17, 31.11], [-11.76, -0.07, 30.62], [-11.8, -2.48, 29.06], [-9.74, -0.07, 29.0], [-11.76, -0.07, 27.53], [-9.72, 1.14, 26.85], [-9.76, -1.28, 26.85], [-11.72, 2.34, 26.14], [-11.76, -0.08, 24.63], [-9.79, -2.49, 24.67], [-11.78, -2.47, 23.12], [-9.73, -1.26, 22.54], [-9.74, 1.15, 22.51], [-11.71, -0.11, 21.72], [-11.85, -2.58, 20.1], [-9.53, -0.06, 20.39], [-7.76, -2.48, 31.79], [-5.73, -1.31, 31.11], [-5.69, 1.17, 31.11], [-7.73, -0.07, 30.62], [-7.76, -2.48, 29.06], [-5.71, -0.07, 29.0], [-7.72, -0.07, 27.53], [-5.69, 1.14, 26.85], [-5.72, -1.28, 26.85], [-7.69, 2.34, 26.14], [-7.73, -0.06, 24.7], [-5.73, -2.5, 24.68], [-7.75, -2.49, 23.26], [-5.73, -1.27, 22.55], [-5.69, 1.16, 22.52], [-7.69, -0.02, 21.92], [-7.64, -2.5, 20.39], [-5.81, -0.04, 20.36], [-11.73, 2.34, 31.79], [-9.69, 3.52, 31.11], [-9.8, -3.66, 31.11], [-3.69, -0.07, 30.62], [-11.73, 2.34, 29.06], [-1.67, -0.07, 29.0], [-3.69, -0.07, 27.53], [-9.79, -3.69, 26.85], [-9.69, 3.55, 26.85], [-11.79, -2.48, 26.14], [-3.68, -0.06, 24.66], [-9.71, 2.35, 24.67], [-11.73, 2.34, 23.18], [-9.72, 3.56, 22.52], [-9.79, -3.68, 22.49], [-3.73, -0.05, 21.83], [-11.83, 2.39, 20.22], [-1.82, -0.11, 20.33], [-7.69, 2.34, 31.79], [-13.8, -1.31, 31.11], [-13.77, 1.17, 31.11], [-15.8, -0.07, 30.62], [-7.7, 2.34, 29.06], [-13.78, -0.07, 29.0], [-15.8, -0.07, 27.53], [-13.76, 1.14, 26.85], [-13.8, -1.28, 26.85], [-7.76, -2.48, 26.14], [-15.8, -0.08, 24.66], [-5.66, 2.36, 24.67], [-7.7, 2.36, 23.17], [-13.79, -1.28, 22.48], [-13.75, 1.11, 22.51], [-15.82, -0.11, 21.78], [-7.79, 2.4, 20.17], [-13.75, -0.12, 20.32]], "relaxed_positions_A": [[-10.39, 1.3, 6.61], [-7.74, 1.97, 6.78], [-1.62, -0.73, 6.85], [-3.97, -0.77, 6.79], [-8.95, 2.64, 8.73], [-11.28, 2.69, 8.85], [-5.2, -0.06, 8.94], [-7.88, 0.55, 9.31], [-7.87, 2.87, 10.96], [-2.55, -1.37, 11.37], [-9.82, 0.78, 11.42], [-6.78, 0.77, 11.44], [-3.71, -0.62, 13.38], [-8.67, 4.2, 13.39], [-7.93, 1.53, 13.44], [-10.63, 2.11, 13.84], [-2.57, -0.43, 15.55], [-10.65, 0.13, 15.89], [-7.15, 2.34, 16.02], [-9.42, 2.24, 15.9], [-6.18, 1.15, 17.99], [-8.68, 0.81, 18.03], [-9.9, 3.22, 18.14], [-15.94, 0.06, 18.82], [-5.01, 1.3, 6.61], [-10.51, -2.85, 6.78], [-12.39, -0.73, 6.85], [-14.74, -0.77, 6.79], [-11.71, -2.19, 8.73], [-5.9, 2.69, 8.85], [-15.97, -0.06, 8.94], [-2.5, 0.55, 9.31], [-10.63, -1.95, 10.96], [-13.32, -1.37, 11.37], [-4.43, 0.78, 11.42], [-1.39, 0.77, 11.44], [-14.47, -0.62, 13.38], [-11.43, -0.62, 13.39], [-2.55, 1.53, 13.44], [-5.23, 2.18, 13.87], [-13.43, -0.23, 15.55], [-5.19, 0.39, 15.95], [-10.03, -2.54, 15.96], [-12.34, -2.26, 16.11], [-1.89, 0.82, 17.85], [-4.08, -0.03, 18.52], [-13.7, -1.45, 18.07], [-11.46, -0.09, 18.87], [-7.77, -3.52, 6.61], [-5.12, -2.85, 6.78], [-7.0, -0.73, 6.85], [-9.36, -0.77, 6.79], [-6.33, -2.19, 8.73], [-8.66, -2.13, 8.85], [-10.58, -0.06, 8.94], [-13.26, 0.55, 9.31], [-5.25, -1.95, 10.96], [-7.93, -1.37, 11.37], [-7.19, -4.04, 11.42], [-12.16, 0.77, 11.44], [-9.09, -0.62, 13.38], [-6.05, -0.62, 13.39], [-13.32, 1.53, 13.44], [-8.01, -2.72, 13.88], [-7.93, -0.41, 15.51], [-8.1, -4.65, 16.04], [-4.82, -2.22, 15.75], [-7.12, -2.55, 16.24], [-11.48, 1.7, 17.38], [-13.69, 1.32, 18.12], [-9.53, -1.82, 18.55], [-6.78, -1.1, 18.16], [-11.82, -2.5, 31.84], [-9.78, -1.32, 31.15], [-9.75, 1.15, 31.15], [-11.78, -0.08, 30.67], [-11.82, -2.49, 29.1], [-9.76, -0.08, 29.05], [-11.78, -0.08, 27.58], [-9.74, 1.12, 26.9], [-9.78, -1.29, 26.9], [-11.74, 2.33, 26.19], [-11.78, -0.09, 24.69], [-9.81, -2.51, 24.71], [-11.79, -2.47, 23.16], [-9.74, -1.26, 22.56], [-9.75, 1.17, 22.53], [-11.73, -0.11, 21.76], [-11.9, -2.58, 20.14], [-9.54, -0.04, 20.42], [-7.78, -2.5, 31.84], [-5.75, -1.32, 31.15], [-5.71, 1.15, 31.15], [-7.75, -0.08, 30.67], [-7.79, -2.49, 29.1], [-5.73, -0.08, 29.05], [-7.74, -0.08, 27.58], [-5.71, 1.12, 26.9], [-5.74, -1.29, 26.9], [-7.71, 2.33, 26.19], [-7.76, -0.07, 24.75], [-5.75, -2.51, 24.73], [-7.77, -2.5, 23.31], [-5.75, -1.28, 22.57], [-5.7, 1.16, 22.54], [-7.7, -0.0, 21.96], [-7.68, -2.48, 20.44], [-5.82, -0.06, 20.39], [-11.75, 2.33, 31.84], [-9.71, 3.5, 31.15], [-9.82, -3.67, 31.15], [-3.71, -0.08, 30.67], [-11.75, 2.33, 29.1], [-1.69, -0.08, 29.05], [-3.71, -0.08, 27.58], [-9.81, -3.7, 26.9], [-9.71, 3.53, 26.9], [-11.81, -2.5, 26.19], [-3.7, -0.07, 24.71], [-9.73, 2.34, 24.71], [-11.75, 2.34, 23.22], [-9.73, 3.56, 22.53], [-9.81, -3.68, 22.51], [-3.74, -0.06, 21.87], [-11.84, 2.39, 20.26], [-1.84, -0.1, 20.34], [-7.71, 2.33, 31.84], [-13.82, -1.32, 31.15], [-13.79, 1.15, 31.15], [-15.82, -0.08, 30.67], [-7.72, 2.33, 29.1], [-13.8, -0.08, 29.05], [-15.82, -0.08, 27.58], [-13.78, 1.12, 26.9], [-13.82, -1.29, 26.9], [-7.78, -2.5, 26.19], [-15.81, -0.1, 24.7], [-5.68, 2.34, 24.7], [-7.71, 2.36, 23.21], [-13.8, -1.28, 22.49], [-13.76, 1.12, 22.52], [-15.83, -0.1, 21.79], [-7.81, 2.41, 20.2], [-13.76, -0.09, 20.32]], "largest_force_eV_per_A": 0.018}, "notes_on_the_results": {"warnings": ["The interface has rearranged, moving an atom of Pt in Pt₃Si by 1.6 Å. The work includes that, and another search could end elsewhere."]}, "run_times": ["structure search with the learned potential PET-MAD and D3 (144 atoms): 218 s on 16 vCPUs (Intel Xeon).", "r²SCAN+rVV10 relaxation of a slab in our DFT code, 7 runs (72 to 144 atoms): 56 to 357 s each on 16 vCPUs (AMD EPYC).", "r²SCAN+rVV10 single point of a slab in our DFT code, 7 runs (72 to 144 atoms): 77 to 651 s each on 16 vCPUs (AMD EPYC, Intel Xeon)."]}